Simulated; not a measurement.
{"formula": "Na3Ca2AuO6", "space_group": "C2/m", "property": "relaxed structure and formation energy", "method": {"name": "r²SCAN", "program": "our DFT code", "known_error": "On oxides and halides in our tests, it missed measured formation enthalpies by 0.07 eV per atom and volumes by 1% on average. Its competing phases and elements may have used any of our builds. Put on one zero, their energies agreed within 0.13 meV per atom in nine of ten, but about one magnetic run in fifty ended in another state."}, "notes": ["A learned potential took the relaxation's first steps, and DFT finished it. No distortion of lower symmetry was looked for, except any that an order of spins or orbitals brings, so the crystal may be unstable against one.", "The values with spin–orbit coupling rest on a further run, with no atom moved. All the others leave it out. In our tests on six compounds, our DFT code and VASP differed by 0.01 eV per atom on average in the coupling's effect on the formation energy.", "The hull is built from a list of measured and predicted phases of these elements, in the same method. Most of those were relaxed by a learned potential and then loosely by DFT, which in a few left the potential's cell as it was.", "In our tests the cohesive energies of 22 transition metals missed by 0.4 eV per atom on average, and a compound carries its elements' errors in proportion.", "A label such as Na1 counts that element's sites, in the structure's order.", "The formation energy is relative to bcc Na, fcc Ca, fcc Au and O₂ molecules.", "Our list of phases has no other structure of this formula, so none was compared.", "In our tests on compounds of Rh, Ir, Pd, Pt or Au with oxygen or a halogen, the gap in r²SCAN was typically 30 to 50% narrower than HSE06's, which may itself be too wide."], "structure": {"cell": {"a": 5.703, "b": 9.881, "c": 5.781, "beta": 109.22}, "sites": [["Na", "2a", 0, 0, 0], ["Na", "4g", 0, 0.3431, 0], ["Ca", "4h", 0, 0.1673, 0.5], ["Au", "2d", 0, 0.5, 0.5], ["O", "4i", 0.2731, 0, 0.7104], ["O", "8j", 0.2195, 0.3525, 0.718]], "relaxed_in": "r²SCAN", "before_relaxation": {"source": "a calculated one from the Alexandria database", "space_group": "C2/m", "cell": {"a": 5.775, "b": 10.02, "c": 5.873, "beta": 109.08}, "sites": [["Na", "2a", 0, 0, 0], ["Na", "4g", 0, 0.3444, 0], ["Ca", "4h", 0, 0.1675, 0.5], ["Au", "2d", 0, 0.5, 0.5], ["O", "4i", 0.2706, 0, 0.7097], ["O", "8j", 0.2203, 0.3514, 0.7178]]}}, "values": {"formation_energy_eV_per_atom": -1.813, "energy_above_hull_meV_per_atom": 0, "cohesive_energy_eV_per_atom": 4.13, "band_gap_eV": 2.04, "gap_is_direct": false, "least_direct_gap_eV": 2.08, "density_g_per_cm3": 4.77, "volume_Å3_per_atom": 12.82, "magnetic_order": "none", "formation_energy_with_spin_orbit_eV_per_atom": -1.831, "band_gap_with_spin_orbit_eV": 2.07, "least_direct_gap_with_spin_orbit_eV": 2.1, "dimensions_of_bonding": 3, "is_polar": false, "nearest_neighbours_Å": {"Au–O": 2.05, "Ca–O": 2.32, "Na–O": 2.34}, "neighbours": {"Na1": "6 O (4 at 2.37 and 2 at 2.64 Å) [NaO₆ octahedron, uneven bonds, angles 76 to 104°]", "Na2": "6 O (2 at 2.34, 2 at 2.36 and 2 at 2.69 Å) [NaO₆ octahedron, uneven bonds, angles 77 to 100°]", "Ca": "6 O (2 at 2.32, 2 at 2.34 and 2 at 2.35 Å) [CaO₆ octahedron, angles 76 to 97°]", "Au": "6 O (2 at 2.05 and 4 at 2.06 Å) [AuO₆ octahedron]", "O1": "1 Au at 2.05 Å, 2 Ca at 2.32 Å and 3 Na (2 at 2.34 and 1 at 2.64 Å)", "O2": "1 Au at 2.06 Å, 2 Ca at 2.34 and 2.35 Å and 3 Na (1 at 2.36, 1 at 2.37 and 1 at 2.69 Å)"}, "shortest_distances_of_other_pairs_Å": {"Na–Na": 3.1, "Na–Au": 3.28, "Ca–Ca": 3.29, "Ca–Au": 3.29, "Na–Ca": 3.33}, "lowest_mixture_of_other_formulas": [{"formula": "Na3AuO3", "space_group": "P4_2/mnm", "share_of_atoms": 0.389, "formation_energy_eV_per_atom": -1.205, "structure_is_from": "the Materials Project"}, {"formula": "CaO", "space_group": "Fm-3m", "share_of_atoms": 0.333, "formation_energy_eV_per_atom": -3.219, "structure_is_from": "the Materials Project"}, {"formula": "NaO2", "space_group": "Pnnm", "share_of_atoms": 0.167, "formation_energy_eV_per_atom": -0.856, "structure_is_from": "the Materials Project"}, {"formula": "NaAuO2", "space_group": "P2_1/c", "share_of_atoms": 0.111, "formation_energy_eV_per_atom": -0.905, "structure_is_by_analogy": true}], "energy_above_that_mixture_meV_per_atom": -28}, "notes_on_the_results": {"notes": ["Through its 6 O, each Na shares edges with 6 Na, 4 Ca and 2 Au, and corners with 4 Ca and 2 Au. Through its 6 O, Ca shares edges with 6 Na, 3 Ca and 3 Au, and corners with 6 Na. Through its 6 O, Au shares edges with 6 Na and 6 Ca, and corners with 6 Na.", "The relaxed crystal is itself among the listed phases, one from Alexandria.", "No moments survive from a start with parallel spins.", "The band gap is indirect, from the zone-boundary point k = (0.5, 0.5, −0.5) to a point near k = (0.19, 1, 0.35). The least direct gap lies at the zone-boundary point k = (0, 1, 0.5). Here k is in the reciprocal axes of the conventional cell."]}, "run_times": {"relaxation_and_ground_state": ["The learned potential PET-MAD, first guess at the structure, which DFT may not use (12 atoms): 10 s on 4 vCPUs (AMD EPYC).", "Our DFT code, r²SCAN single point, 3 runs (12 atoms): from 11 s (36 k-points) to 35 s (294 k-points) on 4 vCPUs (Intel Xeon), summing to 69 s.", "Our DFT code, r²SCAN relaxation (12 atoms, 4×4×4 k-mesh, 4 steps): 21 s on 4 vCPUs (Intel Xeon).", "Our DFT code, r²SCAN single point with band energies (12 atoms, 4×4×4 k-mesh, bands at 131 k-points): 8 s on 16 vCPUs (Intel Xeon).", "Our DFT code, r²SCAN single point with band energies, 2 runs (12 atoms, 4×4×4 k-mesh): 15 s (bands at 10 k-points) and 34 s (bands at 46 k-points) on 4 vCPUs (Intel Xeon).", "Our DFT code, r²SCAN+SOC single point with band energies (12 atoms, 36 k-points, bands at 11 k-points): 12 s on 16 vCPUs (Intel Xeon).", "Together these used 15 vCPU-minutes."]}}